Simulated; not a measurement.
{"formula": "Sr2CrO5", "space_group": "C2/m", "property": "band gap", "method": {"name": "HSE06, without phonons or spin–orbit coupling, but for the values that name the coupling", "program": "dft", "known_error": "We have no test on chromates, and in our tests on 35 oxides of other early transition metals with wide gaps, HSE06 lay 1.0 eV above the measured edge of absorption on average."}, "notes": ["The chromate ion also absorbs light below this gap, by an excitation within the ion, so the gap is no edge of absorption.", "HSE06's band edges were sought on its k-mesh, at points where the ground state's bands lie at or near their edges, and where its own levels pointed to a narrower gap. So a place that symmetry doesn't fix is usually taken from those bands, and is only rough.", "Coordinates of k are in the reciprocal axes of the conventional cell."], "structure": {"cell": {"a": 13.186, "b": 5.84, "c": 7.247, "beta": 112.35}, "sites": [["Sr", "4i", -0.0025, 0, 0.2423], ["Sr", "4i", 0.3508, 0, 0.8909], ["Cr", "4i", 0.3226, 0, 0.3567], ["O", "4g", 0, 0.2481, 0], ["O", "4i", 0.2018, 0, 0.3695], ["O", "4i", 0.4139, 0, 0.5836], ["O", "8j", 0.1659, 0.2699, 0.7689]], "relaxed_in": "r²SCAN", "starting_structure": "a calculated one from the Open Quantum Materials Database"}, "values": {"band_gap_eV": 2.13, "gap_type": "indirect, but nearly direct", "valence_top_at": "zone-boundary point k = (1, 0, −0.5)", "conduction_bottom_at": "near k = (0, 0.52, 0)", "least_direct_gap_eV": 2.14, "least_direct_gap_at": "zone-boundary point k = (1, 0, −0.5)", "band_gap_with_spin_orbit_eV": 2.13}, "ground_state": {"method": "r²SCAN", "program": "dft", "energy_above_hull_meV_per_atom": 61, "band_gap_eV": 1.1, "magnetic_order": "none"}, "notes_on_the_results": {"notes": ["Spin–orbit coupling doesn't change the gap in r²SCAN on this structure, and so is taken not to change HSE06's."]}, "run_times": {"this_property": ["HSE06 single point with band energies (16 atoms, 60 k-points, bands at 10 k-points): 31 s on 16 vCPUs (AMD EPYC).", "r²SCAN+SOC single point with band energies (16 atoms, 48 k-points, with a search for the band edges over many further k-points): 18 s on 16 vCPUs (AMD EPYC).", "Together these used 13 vCPU-minutes.", "Of these, the runs added for a study of the band edges with spin–orbit coupling (methods run: r²SCAN+SOC) used 4.8 vCPU-minutes.", "A calculation may also rest on runs that weren't added for it."]}}